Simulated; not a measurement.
{"formula": "La3Ir7Ge2", "space_group": "R-3m", "property": "electric field gradients and quadrupole couplings", "method": {"name": "r²SCAN", "program": "dft", "known_error": "These runs use's own PAW data, which differ from the ground state's."}, "notes": ["The gradients are for atoms at rest. Vzz is the tensor's principal value of largest size. A coupling is the size of eQVzz/h, for the isotope's tabulated quadrupole moment Q (Stone, IAEA, INDC(NDS)-0833, 2021). A site's number counts its element's sites in the structure's order.", "Spin–orbit coupling is left out, which can move the gradients at and beside Ir. In our tests it moved some heavy elements' by next to nothing, and Bi's in Bi₂Se₃ by over half."], "caution": "Some of these results are doubtful; see the notes after them.", "structure": {"cell": {"a": 5.587, "c": 24.504}, "sites": [["La", "3a", 0, 0, 0], ["La", "6c", 0, 0, 0.1414], ["Ir", "3b", 0, 0, 0.5], ["Ir", "18h", 0.167, 0.833, 0.255], ["Ge", "6c", 0, 0, 0.3341]], "relaxed_in": "r²SCAN", "starting_structure": "a calculated one from the Alexandria database"}, "values": {"sites": {"La1": {"Vzz_1e21_V_per_m2": 13.8, "asymmetry": 0.0, "isotope": "139La", "quadrupole_coupling_size_MHz": 68.5, "highest_NQR_line_MHz": 14.7}, "La2": {"Vzz_1e21_V_per_m2": 0.86, "asymmetry": 0.0, "isotope": "139La", "quadrupole_coupling_size_MHz": 4.29, "highest_NQR_line_MHz": 0.919}, "Ir1": {"Vzz_1e21_V_per_m2": -18.6, "asymmetry": 0.0, "Vzz_axis": "along c", "isotope": "191Ir", "quadrupole_coupling_size_MHz": 367, "highest_NQR_line_MHz": 184}, "Ir2": {"Vzz_1e21_V_per_m2": -13.7, "asymmetry": 0.9, "Vzz_axis": "at 56° to its shortest bond (to Ge)", "isotope": "191Ir", "quadrupole_coupling_size_MHz": 271, "highest_NQR_line_MHz": 153}, "Ge": {"Vzz_1e21_V_per_m2": -8.11, "asymmetry": 0.0, "isotope": "73Ge", "quadrupole_coupling_size_MHz": 38.4, "highest_NQR_line_MHz": 6.41}}}, "ground_state": {"method": "r²SCAN", "program": "dft", "energy_above_hull_meV_per_atom": 44, "magnetic_order": "none"}, "notes_on_the_results": {"notes": ["By Löwdin's projections in the DFT code, Ir1's d orbitals hold 7.89 electrons, and dxy + dx²−y² − (dxz + dyz)/2 − dz² is +0.24, with z along the axis of Vzz; Ir2's d orbitals hold 8.02 electrons, and dxy + dx²−y² − (dxz + dyz)/2 − dz² is +0.21, with z along the axis of Vzz. These counts move charge from anions to cations, so they compare only between sites with like neighbours, and to about 0.03 electron. A positive imbalance makes Vzz more positive, but uneven p orbitals, which aren't counted, often outweigh it.", "The gradient at Ir1 and Ir2 is less sure than the known error says.", "At La1, La2 and Ge, a coarser mesh of k-points may change the gradient by up to a quarter, or by 0.04 × 10²¹ V/m² where it is small.", "Where the asymmetry is near 1, Vzz's sign and axis say little."]}, "run_times": {"this_property": ["r²SCAN single point with electric field gradients (12 atoms, 864 k-points): 2.1 min on 4 vCPUs (Intel Xeon).", "r²SCAN single point with electric field gradients on a coarser k-mesh as a check (12 atoms, 392 k-points): 26 s on 4 vCPUs (Intel Xeon).", "r²SCAN single point (12 atoms, 392 k-points): 17 s on 4 vCPUs (AMD EPYC).", "Together these used 11 vCPU-minutes."]}}